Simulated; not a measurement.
{"formula": "TiSi2", "space_group": "Fddd", "property": "relaxed structure and ground state", "method": {"name": "AM05", "program": "VASP 6.6.1", "in_general": "The crystal is relaxed with density functional theory in VASP, a plane-wave PAW code, using AM05, a GGA functional, with spin. DFT starts from a learned potential's guess (PET-MAD or PET-OMat) where that lies near the starting structure, and from the starting structure too where the guess goes far. A few collinear magnetic orders are tried wherever a moment survives, and the relaxation keeps the starting symmetry unless such an order lowers it. All this is at 0 K, for perfectly ordered crystals, without zero-point energy, spin–orbit coupling, a Hubbard U or long-range dispersion forces. VASP gives the energies, forces and stresses, and our own optimiser moves the atoms and the cell, with the stress corrected for the finite cutoff."}, "values": {"volume_Å3_per_atom": 13.68, "density_g_per_cm3": 4.21, "formation_energy_eV_per_atom": -0.712, "band_gap_eV": 0.0, "magnetic_order": "none"}, "structure": {"origin_choice": 2, "cell": {"a": 4.745, "b": 8.138, "c": 8.505}, "sites": [["Ti", "8a", 0.125, 0.125, 0.125], ["Si", "16f", 0.125, 0.4615, 0.125]], "relaxed_in": "AM05", "starting_structure": "a measured one from the Crystallography Open Database", "before_relaxation": {"space_group": "Fddd", "origin_choice": 2, "cell": {"a": 4.8, "b": 8.268, "c": 8.552}, "sites": [["Ti", "8a", 0.125, 0.125, 0.125], ["Si", "16f", 0.125, 0.4617, 0.125]]}}, "measured": ["Measured at an unlisted temperature: a = 4.800 Å, b = 8.268 Å and c = 8.552 Å (Materials Research Society Symposia Proceedings 646 N4.3.1, 2001; COD 1532210). The relaxed volume is 3.2% smaller. In the measured cell, the relaxed fractional coordinates put every atom within 0.01 Å of its measured place."], "notes_on_the_results": {"notes": ["Relaxed TiSi₂: space group Fddd, 6 atoms in the primitive cell, 13.68 Å³ per atom, 4.21 g/cm³", "Neighbours: Ti has 10 Si (4 at 2.53, 4 at 2.72 and 2 at 2.74 Å) and 4 Ti at 3.17 Å. Si has 5 Si (2 at 2.51, 1 at 2.66 and 2 at 2.76 Å) and 5 Ti (2 at 2.53, 2 at 2.72 and 1 at 2.74 Å).", "Formation energy: −0.712 eV per atom, from ω-Ti (space group P6/mmm; AM05 puts this form 16 meV per atom lower than hcp Ti) and Si (space group Fd-3m).", "Magnetism: no moments. No lower state came from starting with parallel spins.", "Band gap (AM05): none, so it is a metal. The density of states at the Fermi level, averaged over about 0.1 eV, is 0.38 per eV per atom."]}, "run_times": {"this_calculation": ["VASP, AM05 single point, 4 runs (6 atoms): from 15 s (288 k-points, light settings) to 44 s (9×9×9 k-mesh) on 16 vCPUs, summing to 2.0 min.", "The learned potential PET-OMat, finite-difference Hessian to precondition DFT's relaxation, 2 runs (6 atoms): 9 to 10 s each on 4 vCPUs.", "VASP, AM05 relaxation, 2 runs (6 atoms): 89 s (9×9×9 k-mesh, 3 steps) and 1.7 min (240 k-points, 4 steps) on 16 vCPUs (AMD EPYC).", "VASP, AM05 single point with band energies (6 atoms, 576 k-points, bands at 240 k-points): 43 s on 16 vCPUs (Intel Xeon).", "Together these used 96 vCPU-minutes."]}}